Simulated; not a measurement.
{"step": "Ru(acac)2(CO)2* → Ru(CH3C(O)CC(CH3)O)(acac)(CO)2* + H*", "covered_by": "H*, 18 in the cell, or 11.2 a nm²", "abbreviations": {"acac": "acetylacetonate, C5H7O2"}, "face": "RuAl(100)", "about": "Part of a network of reactions for the thermal atomic layer deposition of RuAl on itself. The slab was cut from the crystal at rev-vdW-DF2's lattice (a = 2.993 Å), and is 8.8 Å thick, with its lowest 57% of atoms held and Al outermost. In rev-vdW-DF2 it had the lowest surface energy of 8 endings of 5 low-index faces that aren't polar, each in its smallest cell, at chemical potentials midway between those of the film's equilibria with its two neighbouring solids. In rev-vdW-DF2's tests of this slab with Cl, CO and an adatom, a finer k-mesh than the energies' moved an energy of adsorption by up to 0.02 eV (0.9%), a wider cell (where the site was the same) by 0.02 eV (0.9%), and more held layers by 0.02 eV (1.2%), where the percentages are of those energies' mean size.", "method": "Plane-wave PAW DFT in our DFT code. rev-vdW-DF2 made the structures and vibrations, from starts that learned potentials proposed, and r²SCAN+rVV10, optB88-vdW and RPBE are single points on those structures. optB88-vdW is close kin to rev-vdW-DF2, so their agreement shows little. RPBE has no dispersion, so it binds large fragments too weakly, to the slab and to each other. A star marks what is adsorbed. Energies are electronic, with no zero-point energy unless they say so. PET-MAD ran with D3 dispersion. The slab is Al72Ru54, with its lowest 72 atoms held, in a cell of 1.61 nm² by 27.5 Å, with a dipole correction. Its k-mesh is 2×2 shifted for structures and 3×3 for energies, which are extrapolated from a Gaussian smearing of 0.2 eV. Each energy had a search for lower electronic states. rev-vdW-DF2's also tested for a magnet, and the other methods have spin only where it found one. In a bond or a structure the slab's atoms are marked (s) and the layer's (l), and z is from the slab's highest atom under the layer alone. Atoms count as bonded within 1.22 times the sum of their covalent radii plus 0.1 Å, and hollows of different stacking aren't told apart. Wavenumbers are with the slab held still, so by the reduced mass the stretch of a bond to one of its atoms is too low, by up to about half where that atom is much the lighter. The layer is held still too, so the stretch of a heavy atom's bond to one of its light atoms can be several times too low. The layer's copies are spectators, and whatever the equation names is added to them. Every structure has that same count, which stay whole on the slab but are arranged anew, and its energy is taken against the layer alone, as its own search arranged it, which needn't be the lowest way. What is added can squeeze the spectators into the rest of a small cell, which can cost more than on a wide face at this coverage. Only a metal atom that is added, bare or in a complex, may bond to spectators, and not if one of its ligands is their like. Any other bond to one counts as another species, and so as another step. Whether such a layer would form, or last at a process's temperature, isn't tested here. Each reactant and product is at its lowest found, in a cell of its own with the whole layer. But Ru(acac)2(CO)2* was sought by landing the free molecule, so a lower form may lie behind a barrier. A path may pass through such a form, and the values still count from the given one.", "the_layer_alone_in_rev-vdW-DF2": {"copies_by_their_bonds": {"H to 1 Ru": 10, "H to 1 Al": 8}}, "search": "The learned potential PET-MAD began 18 scans and 40 guesses with the bonds half made, tried tops in 64 further arrangements of the spectators, and refined the lowest. A further search put DFT's top on the clean face among the spectators. Another search began from a low pose of Ru(acac)2(CO)2* that DFT had relaxed, and DFT also tried pulling that apart. DFT tried only the lowest few paths, and a lower one may exist. Moves between sites, of the spectators too, are taken to be faster than the step.", "known_errors": ["Against 15 barriers of small molecules on Ru, Rh, Ir and NiAl, derived from measurements (three are those of functionals that match molecular beams, one of them RPBE), the mean absolute error was 0.41 eV (46% of the mean size) in rev-vdW-DF2, 0.50 (55%) in r²SCAN+rVV10, 0.35 (39%) in optB88-vdW and 0.16 (18%) in RPBE. On average rev-vdW-DF2 put the 7 from the gas 0.56 eV (77%) too low, the 5 splittings on the surface 0.29 eV (31%) too low and the 3 recombinations 0.28 eV (22%) too high. In rev-vdW-DF2, 29 differences between them of over 0.2 eV (0.87 on average) were 58% off, and 86% had the right sign. So rev-vdW-DF2 missed our pass mark (0.2 eV and 25%, with differences under 50% off and 85% right in sign). RPBE met it. Trends between faces are barely tested. No measured case had a halogen, a precursor or a large ligand, or was on Mo or a silicide.", "In all 26 whole reactions that were checked against tabulated enthalpies (of metal halides, carbonyls and RuO₄), all four methods put the way from the gaseous precursor to the film too far uphill, by a mean 1.6 to 1.9 eV a molecule (47% to 57% of the mean size). Their spread doesn't show this error, and how it's shared among the steps is unknown.", "That check is of clean faces. Among spectators only two values were checked, water's binding among O on Ru and CO's barrier to burning among O on Rh (with 0.44 of a layer, against the measured 0.5), and the mean absolute error was 0.18 eV (20% of the mean size) in rev-vdW-DF2, 0.33 (37%) in r²SCAN+rVV10, 0.18 (21%) in optB88-vdW and 0.27 (30%) in RPBE. These are too few for a pass.", "A lower arrangement may exist. A fragment that is no step's reactant has seldom had such a start.", "Of 161 random states and tops on covered faces, a search twice as long from another seed found one lower by over 0.1 eV for 29 (18%), by 1.12 eV at most, and only a higher one for 25. It found one for 1 of the 2 that had none.", "In 14 random cases with no spin in the narrower cells, VASP's r²SCAN+rVV10 gave the saddles' heights over their two ends within 0.008 eV of this program's on average (1.0% of their mean size), and 0.04 eV at worst."], "outcome": "The top is a saddle that was converged on DFT's forces, with a negative curvature along its mode. DFT relaxations from its two sides gave the structures before and after it. Those could stop at 0.05 eV/Å, so either may be a shelf and no true minimum.", "top_above_the_reactants_eV": {"covered": {"rev-vdW-DF2": 2.05, "r²SCAN+rVV10": 2.2, "optB88-vdW": 2.16, "RPBE": 1.89, "range": "0.31 eV, 15% of their mean size (0.15 eV without RPBE)"}, "clean": {"rev-vdW-DF2": 1.28, "r²SCAN+rVV10": 1.38, "optB88-vdW": 1.5, "RPBE": 1.65}}, "top_above_the_free_molecule_eV": {"covered": {"rev-vdW-DF2": -3.14, "r²SCAN+rVV10": -3.29, "optB88-vdW": -3.3, "RPBE": -0.35, "range": "2.95 eV, 117% of their mean size (0.16 eV without RPBE)", "signs": "agree"}, "clean": {"rev-vdW-DF2": -3.23, "r²SCAN+rVV10": -3.08, "optB88-vdW": -3.36, "RPBE": -0.55}}, "rise_of_the_top_from_the_clean_face_eV": {"rev-vdW-DF2": 0.08, "r²SCAN+rVV10": -0.21, "optB88-vdW": 0.06, "RPBE": 0.2, "range": "0.41 eV, 298% of their mean size (0.29 eV without RPBE)", "signs": "differ"}, "rates": {"about": "By transition-state theory, at kT/h over the highest in free energy of the top and the two sides, with no tunnelling, diffusion or count of equivalent paths. Where two fragments meet, a constant is per site, and is to be multiplied by both coverages. The adsorbate's atoms vibrate harmonically on a rigid slab, with imaginary modes and those under 50 cm⁻¹ raised to that, which understates the entropy of what is loosely bound. They leave out the layer's own vibrations and the entropy of its arrangements. The products apart have no energy here, so no rise to them is counted.", "°C": [200, 300, 400], "forward": {"rev-vdW-DF2_zero_point_change_to_the_top_eV": -0.16, "rev-vdW-DF2_prefactor_over_the_top_at_300_°C_per_s": "9.1e+12", "log10_rate_constant_per_s": {"rev-vdW-DF2": [-7.2, -3.6, -1.1], "r²SCAN+rVV10": [-8.8, -5.0, -2.2], "optB88-vdW": [-8.4, -4.6, -1.9], "RPBE": [-5.5, -2.3, 0.1], "range": [3.3, 2.7, 2.3], "range_without_RPBE": [1.6, 1.4, 1.1]}}, "from_the_gas": {"about": "Of an ideal gas that is trapped at every collision, and then either leaves or takes this step, on 15 sites a nm². It assumes a free way to where the path begins, which may be a ready hole in the layer, so the real chance may be orders of magnitude lower.", "collisions_per_site_and_s_at_10_Pa": [4300.0, 3900.0, 3600.0], "log10_chance_per_collision_if_the_way_in_is_free": {"rev-vdW-DF2": [0.0, 0.0, 0.0], "r²SCAN+rVV10": [0.0, 0.0, 0.0], "optB88-vdW": [0.0, 0.0, 0.0], "RPBE": [-3.3, -4.2, -4.8], "range": [3.3, 4.2, 4.8], "range_without_RPBE": [0.0, 0.0, 0.0]}}}, "in_rev-vdW-DF2": {"apart": {"Ru(acac)2(CO)2*": "O to 1 Al (×5); C to 1 Al", "H*": "H to 1 Al"}, "along_the_path": {"before": {"eV_against_the_top_on_the_structures_mesh": -0.51, "parting_C22–H23_Å": 1.11, "bonded": "O to 1 Al (×4); C to 1 Al"}, "top": {"eV_against_the_top_on_the_structures_mesh": 0.0, "parting_C22–H23_Å": 1.54, "bonded": "O to 1 Al (×4); C to 1 Al; H to 1 Al and 1 Ru"}, "after": {"eV_against_the_top_on_the_structures_mesh": -0.48, "parting_C22–H23_Å": 2.31, "bonded": "O to 1 Al (×4); C to 1 Al; H to 1 Al and 1 Ru"}}, "at_the_top": {"bonds_to_the_slab_Å": {"O7–Al(s)": [1.91], "O15–Al(s)": [1.89], "O21–Al(s)": [1.81], "C22–Al(s)": [2.06], "H23–Al(s)": [1.93], "H23–Ru(s)": [1.97], "O29–Al(s)": [1.88]}, "own_bonds_Å": {"Ru1–C6": 2.28, "C2–C6": 1.49, "C6–O7": 1.35, "Ru1–C8": 2.3, "C6–C8": 1.43, "C8–C10": 1.43, "C10–C11": 1.49, "C10–O15": 1.28, "C16–C20": 1.49, "C20–O21": 1.3, "C20–C22": 1.41, "Ru1–C24": 2.12, "C22–C24": 1.48, "C24–C25": 1.5, "Ru1–O29": 2.14, "C24–O29": 1.42, "Ru1–C30": 1.86, "C30–O31": 1.16, "Ru1–C32": 1.83, "C32–O33": 1.16}, "bader_charge_e": -2.58, "bader_charges_e": {"Ru1": 0.86, "C2": 0.02, "C6": 0.54, "O7": -1.26, "C8": -0.24, "C10": 0.78, "C11": 0.01, "O15": -1.29, "C16": 0.01, "C20": 0.7, "O21": -1.31, "C22": -0.6, "C24": 0.37, "C25": 0.04, "O29": -1.24, "C30": 0.92, "O31": -1.1, "C32": 0.94, "O33": -1.09}, "work_function_eV": {"the_layer_alone": 5.0, "with_it": 4.3}, "wavenumbers_cm-1": "1200i 41 44 61 79 82 87 91 108 114 125 128 144 153 159 169 173 194 205 206 218 218 235 238 269 274 284 303 342 360 377 401 437 452 459 493 506 516 527 536 538 553 574 590 591 612 621 625 768 811 871 890 930 968 988 988 991 996 1002 1007 1013 1053 1110 1128 1189 1219 1287 1328 1340 1347 1352 1353 1370 1371 1395 1400 1408 1410 1410 1420 1432 1445 1451 1495 1949 2010 2823 2858 2882 2935 2939 2989 2996 2998 3001 3038 3052 3059 3066", "to_the_nearest_spectators_Å": ["H3–H(l) 2.02", "O21–H(l) 2.39", "O21–H(l) 2.51"], "structure_Å": "Ru1 0.00 0.00 3.27; C2 -1.12 -3.17 3.46; H3 -1.32 -4.06 2.84; H4 -0.41 -3.45 4.25; H5 -2.07 -2.86 3.90; C6 -0.56 -2.10 2.59; O7 -1.42 -1.38 1.82; C8 0.78 -1.87 2.18; H9 0.78 -1.36 1.20; C10 2.14 -2.04 2.59; C11 2.62 -2.66 3.85; H12 3.33 -1.98 4.35; H13 3.20 -3.56 3.59; H14 1.81 -2.92 4.54; O15 3.02 -1.60 1.77; C16 -3.11 1.85 3.74; H17 -2.26 2.12 4.37; H18 -3.82 2.69 3.74; H19 -3.64 0.98 4.16; C20 -2.74 1.61 2.31; O21 -3.68 1.06 1.61; C22 -1.53 1.98 1.71; H23 -1.46 1.05 0.49; C24 -0.25 1.94 2.45; C25 0.27 3.16 3.16; H26 1.27 3.00 3.58; H27 0.33 4.00 2.44; H28 -0.42 3.47 3.96; O29 0.75 1.26 1.71; C30 -1.07 -0.32 4.76; O31 -1.70 -0.54 5.71; C32 1.30 0.43 4.48; O33 2.13 0.67 5.26; Al(s) -1.44 -1.32 -0.09; Al(s) 2.84 -1.35 -0.10; Al(s) -3.61 0.78 -0.18; Al(s) -1.46 2.87 -0.15; Ru(s) -1.45 0.73 -1.46; Al(s) 0.71 0.84 -0.12; H(l) -1.32 -5.63 1.57; H(l) -3.59 2.95 0.16; H(l) -5.72 0.79 0.17"}}, "doubts": ["The barrier to getting through the layer from the gas has no estimate here, and may be what limits this step."], "run_times": ["a search for a fragment's layers with the learned potential PET-MAD (164 atoms): 2,407 s on 16 vCPUs (Intel Xeon).", "anneals by molecular dynamics, and relaxations with a learned potential, and not DFT (144 atoms): 67 s on one shared H100.", "relaxations with a learned potential, and not DFT (144 atoms): 1 s on one shared H100.", "rev-vdW-DF2 relaxation of a slab in our DFT code, 4 runs (144 atoms): 61 to 116 s each on 16 vCPUs (AMD EPYC, Intel Xeon).", "rev-vdW-DF2 single point on a slab in our DFT code, with a search for lower electronic states, 4 runs (144 to 177 atoms): 34 to 589 s each on 16 vCPUs (AMD EPYC, Intel Xeon).", "a search for a fragment's poses with the learned potential PET-MAD (159 atoms): 1,944 s on 16 vCPUs (AMD EPYC).", "a search for a step's saddles with the learned potential PET-MAD, 4 runs (159 to 177 atoms): 2,492 to 4,029 s each on 16 vCPUs (AMD EPYC, Intel Xeon).", "a search for a fragment's poses among spectators with the learned potential PET-MAD (177 atoms): 1,093 s on 16 vCPUs (AMD EPYC).", "rev-vdW-DF2 search for a saddle and its ends in our DFT code, with the learned potential PET-MAD choosing the steps, 5 runs (177 atoms): 760 to 2,285 s each on 16 vCPUs (AMD EPYC, Intel Xeon).", "r²SCAN+rVV10 single point on a slab in our DFT code, with a search for lower electronic states, 2 runs (144 to 177 atoms): 307 to 377 s each on 16 vCPUs (Intel Xeon).", "optB88-vdW single point on a slab in our DFT code, with a search for lower electronic states, 2 runs (144 to 177 atoms): 89 to 129 s each on 16 vCPUs (AMD EPYC, Intel Xeon).", "RPBE single point on a slab in our DFT code, with a search for lower electronic states, 2 runs (144 to 177 atoms): 68 to 157 s each on 16 vCPUs (AMD EPYC, Intel Xeon).", "rev-vdW-DF2 force constants of an adsorbate by finite differences in our DFT code, 6 runs (177 atoms): 800 to 3,142 s each on 16 vCPUs (AMD EPYC, Intel Xeon)."]}